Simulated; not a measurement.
{"formula": "Na6WP4", "space_group": "P6_3mc", "property": "second-order optical susceptibility", "method": {"name": "r²SCAN perturbation theory to third order, for the electrons at low frequency with the ions held", "program": "The DFT code, with our own scripts for the figures over directions", "known_error": "In our tests on 17 crystals with gaps over 1.5 eV in r²SCAN, a main entry was typically 15% from the one measured with infrared light and at worst 3 times it, in NaNO₂, and small entries were far rougher."}, "notes": ["The response has local fields but no excitons, and keeps r²SCAN's own gap, which is about 1.6 eV on its k-mesh, though a mesh can miss the band edges.", "d is half of χ⁽²⁾, in Voigt's notation with x along a and z along c. Symmetry, and Kleinman's at low frequency, gives the entries that aren't listed, and all change sign in the inverted crystal.", "A powder's d is Kurtz and Perry's root mean square over orientations, which ignores phase matching. The largest d is a size, without its sign.", "The values leave out spin–orbit coupling.", "The remaining notes are on the crystal's structure and ground state.", "The gap in r²SCAN is typically 20 to 30% too narrow, by our tests."], "structure": {"cell": {"a": 9.117, "c": 7.142}, "sites": [["Na", "6c", 0.1477, 0.8523, 0], ["Na", "6c", 0.4676, 0.5324, 0.3228], ["W", "2b", "1/3", "2/3", 0.7107], ["P", "2b", "1/3", "2/3", 0.0329], ["P", "6c", 0.1946, 0.8054, 0.6083]], "relaxed_in": "r²SCAN", "starting_structure": "a calculated one from the Materials Project"}, "values": {"powder_d_pm_per_V": 27.7, "largest_d_with_pump_and_harmonic_polarised_alike_pm_per_V": 62.5, "light_polarised_for_that_d": "along c", "d_pm_per_V": {"d33": 62.5, "d31": 3.37}, "refractive_indices_for_light_polarised": {"across c": 2.341, "along c": 2.467}, "miller_ratio_pm_per_V": 0.27}, "ground_state": {"method": "r²SCAN", "program": "dft", "energy_above_hull_meV_per_atom": 0, "magnetic_order": "none"}, "notes_on_the_results": {"notes": ["Miller's ratio is the powder's d over the cube of the mean linear susceptibility. The run bounds its own numerical error at 0.03 pm/V in an entry of d."]}, "run_times": {"this_property": ["r²SCAN DFPT Raman tensors and χ⁽²⁾ with their ground state (22 atoms, 36 k-points, 80-point k-mesh for the density and further k-points of its own for the field's response): 3.5 min on 16 vCPUs (Intel Xeon)."]}}